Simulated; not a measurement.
{"formula": "SrEu2I6", "space_group": "P-31m", "property": "magnetic ordering temperature, exchange couplings and magnons", "method": {"name": "r²SCAN+U (U = 5.4 eV on Eu) linear response, with a classical Monte Carlo", "program": "The DFT code and UppASD 6.0.2", "known_error": "It gave 0.5 to 2.9 times the measured one, and came within a quarter for none."}, "notes": ["These values belong to the calculated collinear order, which may well not be the real one, and another order would have others.", "The spins are turned slightly, with all the electrons free to relax, and the energy is mapped on E = −Σ J e·e over pairs of unit vectors, so a positive J favours parallel spins.", "The model leaves out anisotropy, which can hold a collinear order against a small gain.", "The Curie–Weiss temperature is much rougher than an ordering temperature, and can have the wrong sign where couplings compete.", "A coupling's neighbours are the number of such pairs that an atom of its first site has, on average.", "With the same couplings, quantum spins S would have mean-field and Curie–Weiss temperatures (S + 1)/S times as large as these classical ones.", "The model leaves out the spins' dipolar energy, which matters where they order at a few kelvin.", "With a U the couplings and magnons may still be too strong. Classical spins order too low, which can hide that in the temperature.", "The values leave out spin–orbit coupling.", "The remaining notes are on the crystal's structure and ground state.", "r²SCAN can make the volume of a compound of divalent Eu 5% too small.", "r²SCAN puts europium's filled 4f states too high, so the real gap may be much wider than r²SCAN's.", "With spin–orbit coupling a gap in r²SCAN+rVV10 is usually too narrow, so it needn't be nearer the real one than the gap without.", "r²SCAN+rVV10 can choose the wrong magnetic order, or give one to a crystal that really has none."], "caution": "Some of these results are doubtful; see the notes after them.", "structure": {"cell": {"a": 8.061, "c": 7.19}, "sites": [["Sr", "1a", 0, 0, 0], ["Eu", "2d", "1/3", "2/3", 0.5], ["I", "6k", 0.3431, 0, 0.2443]], "relaxed_in": "r²SCAN+rVV10", "starting_structure": "a calculated one from the Alexandria database"}, "values": {"curie_temperature_K": null, "mean_field_temperature_K": null, "curie_weiss_temperature_K": 2.3, "model_keeps_the_order": false, "magnon_bandwidth_meV": null, "mean_spins_with_what_they_induce_μB": {"Eu": 7.0}, "chief_couplings": [{"pair": "Eu–Eu", "distance_Å": 4.65, "neighbours": 3, "J_meV": 0.22}]}, "ground_state": {"method": "r²SCAN+rVV10", "program": "dft", "energy_above_hull_meV_per_atom": 37, "magnetic_order": "ferromagnetic", "kind_of_order_is_decided_in_this_method": false}, "notes_on_the_results": {"notes": ["Europium's couplings are weak, so they can be sensitive to the PAW data, to the U, and to the orbitals on which that acts, which here are orthogonalised pseudo-atomic ones.", "In this calculation it is an insulator.", "All of one atom's couplings add up to: Eu +0.60 meV. The model fades them out between 7 and 14 Å, and each sum is of the faded ones, though the chief couplings are given whole.", "Cooled in UppASD, the model ends in another collinear order, 0.04 meV per spin below this order. That gain is 12.9% of the cooled state's energy. In that state the Eu–Eu pairs at 8.56 Å that are parallel in this order have a mean cosine of −1.00, and the Eu–Eu pairs at 10.80 Å that are parallel in this order have a mean cosine of −1.00.", "In a classical Monte Carlo (UppASD) the cooled state orders at 1.5 K, against 2.6 K in mean field. Since that state isn't the collinear order that was calculated, neither of its temperatures is given as a value.", "The response is on a k-mesh of 64 points, with a smearing of 0.05 eV.", "The remaining notes are on the crystal's structure and ground state.", "The magnetic order is undecided, since the lowest states are too close to rank with confidence.", "The gap depends on the order: in r²SCAN+rVV10 and on the same k-points, another state, with opposed spins and no net moment, has a gap that is 0.11 eV wider."]}, "run_times": {"this_property": ["r²SCAN+U single point (9 atoms, 4×4×4 k-mesh, spin-polarised, light settings): 30 s on 4 vCPUs (Intel Xeon).", "r²SCAN+U single point with exchange couplings (9 atoms, 4×4×4 k-mesh, spin-polarised): 10 min on 4 vCPUs (Intel Xeon).", "UppASD, classical Heisenberg Monte Carlo temperature scan with the model's ground state (2 spins and 50 couplings per cell, supercells of some thousands of spins): 92 s on 2 vCPUs (AMD EPYC).", "Together these used 46 vCPU-minutes."]}}